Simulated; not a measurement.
{"material": "amorphous Sc₂Si₂O₇ on monolayer MoS₂", "family": "amorphous insulators on monolayer channels", "design": {"channel": "MoS2", "host": "Si", "guest": "Sc", "share": 0.5, "nitrogen": 0}, "what": "one periodic stack of amorphous Sc₂Si₂O₇ and monolayer MoS₂, with two interfaces", "formula": "Mo12Sc22H8O81S24Si22", "method": "A stack is periodic, with one perfect trigonal prismatic sheet of 12 formula units between the two faces of a film of the insulator. The film was melted and quenched alone by the learned potential PET-MAD, with every mass set to 25 u, and four hydrogens on each face, which extra anions balance (two H₂O in an oxide). Restraints kept it within 21 Å, the anions apart, and each hydrogen on an anion near its face. That potential, with D3's dispersion, laid the sheet on the film and set the stack's height. Then r²SCAN+rVV10 relaxed its atoms for up to about eight steps at Γ, and r²SCAN at one other k-point lined up the sheet and the film's middle by the potentials at their atoms. The insulator's edges are medians over 6 cells of the glass alone, which PET-MAD quenched and r²SCAN relaxed. They are from PBE0 with 1/ε∞ of exact exchange, in one snapshot of PET-MAD's zero-point and 300 K vibrations. The sheet is cut from the 2H crystal, as r²SCAN+rVV10 relaxes that. Its edges are the free sheet's in HSE06, each moved as spin–orbit coupling moves r²SCAN's. The code is our DFT code, but for the crystal, the spin–orbit shifts and the glass's ε∞, which are VASP's.", "check_against_measurements": {"summary": "This method failed its check, against 20 barriers for holes by photoemission on MoS₂ and WS₂ of one or more layers. A change of insulator was 1.31 eV off (root mean square), where 0.5 was allowed and predicting no change gives 1.28. The values were 1.0 eV off, and the worst, one each of TiO₂ and ZnO, 2.5 eV. Three changes of channel on silica were 0.95 eV off, against 0.57. Six conduction edges by internal photoemission were from 0.4 eV too low to 1.4 eV too high. These figures are from before hydrogen was tethered to the anions in the melt. The channel's gap, which the barrier for electrons subtracts, is unchecked, as are the density, the permittivity and the bonds.", "properties": {}}, "caveats": ["The barriers rest on the dipoles of the film's faces, which the potential and the assumed amount of hydrogen set, and the standard errors leave that out. The potential feels no long-range field, and nothing keeps a film unpolarised. So a stack's barriers are for the film's middle, between faces whose own can differ by 2 eV. An insulator that is grown on a sheet may meet it quite differently, and its screening of the sheet's gap isn't included.", "A stack has a gap if r²SCAN gives it over 0.3 eV at its one k-point. The others are averaged in, and the mean is unsound if they are the majority.", "By our own rule, a cell is partly crystallised if its cations' strongest Bragg peak is over half a perfect crystal's. Glassy ones have 0.15 to 0.4 of it, and some lie between.", "The hybrid's gaps of these glasses can miss those of real films by about 2 eV either way. Silica's is 9.9 eV against a measured 8.9 (Afanas'ev and Stesmans, 2000).", "The quick quench leaves defects in some films, such as molecules of water, or silicon with under four anions."], "against_photoemission": "This very pair wasn't compared. In the check's SiO₂ on monolayer MoS₂, the insulator's conduction edge over the channel's valence edge is 1.41 eV above one group's measured value. In the check's SiO₂ on multilayer MoS₂, the insulator's conduction edge over the channel's valence edge is 0.97 eV above one group's measured value. This design may miss by another amount.", "this_stack": {"electron_barrier_ev": 2.425, "hole_barrier_ev": 2.949, "r2scan_gap_at_one_k_point_ev": 2.135}, "mean_of_all_stacks": {"electron_barrier_ev": 2.617, "hole_barrier_ev": 2.756, "percent_with_a_gap": 100.0}, "partly_crystallised": false, "strongest_bragg_peak_of_the_cations": 0.252, "closest_pair_across_without_hydrogen": {"atoms": "S–O", "angstrom": 2.9}, "hydrogens_on_no_anion": 0, "quench_ps": 14.7, "structure_from_learned_potential": {"lattice_angstrom": [[11.0, 0.0, 0.0], [-5.5, 9.526, 0.0], [0.0, 0.0, 26.521]], "sites_fractional": [["Mo", 0.1646, 0.6712, 0.0572], ["S", 0.8334, 0.34, 0.9983], ["S", 0.8332, 0.3397, 0.1154], ["Mo", 0.3315, 0.0049, 0.0569], ["S", 0.999, 0.6721, 0.9984], ["S", 0.9986, 0.6726, 0.1157], ["Mo", 0.1663, 0.1727, 0.057], ["S", 0.8326, 0.8385, 0.9981], ["S", 0.8319, 0.8387, 0.1153], ["Mo", 0.3325, 0.5054, 0.0567], ["S", 0.0002, 0.1729, 0.9983], ["S", 0.9995, 0.1728, 0.1154], ["Mo", 0.4988, 0.8382, 0.0566], ["S", 0.1662, 0.5062, 0.9983], ["S", 0.1665, 0.5058, 0.1155], ["Mo", 0.499, 0.3403, 0.0573], ["S", 0.1656, 0.0055, 0.9984], ["S", 0.1654, 0.0056, 0.1155], ["Mo", 0.6654, 0.6718, 0.0567], ["S", 0.3328, 0.3389, 0.9984], ["S", 0.3322, 0.3395, 0.1157], ["Mo", 0.8332, 0.0058, 0.0566], ["S", 0.499, 0.6718, 0.9979], ["S", 0.4991, 0.6721, 0.1151], ["Mo", 0.6671, 0.173, 0.0567], ["S", 0.3304, 0.837, 0.9987], ["S", 0.3318, 0.8388, 0.1151], ["Mo", 0.8325, 0.506, 0.0569], ["S", 0.4994, 0.1744, 0.9994], ["S", 0.4995, 0.1723, 0.1154], ["Mo", 0.9989, 0.8385, 0.0569], ["S", 0.6657, 0.5053, 0.9984], ["S", 0.6661, 0.5067, 0.1156], ["Mo", 0.9999, 0.3396, 0.0568], ["S", 0.6664, 0.0059, 0.998], ["S", 0.6667, 0.0064, 0.1149], ["Sc", 0.6285, 0.2051, 0.4433], ["O", 0.5389, 0.3493, 0.6652], ["O", 0.1896, 0.8948, 0.371], ["Si", 0.3714, 0.3672, 0.5682], ["O", 0.5144, 0.8542, 0.2087], ["O", 0.7143, 0.7104, 0.3606], ["O", 0.3463, 0.2007, 0.3278], ["O", 0.0922, 0.7035, 0.508], ["Si", 0.7519, 0.8534, 0.7235], ["Sc", 0.0539, 0.1209, 0.7231], ["O", 0.684, 0.0784, 0.4006], ["Sc", 0.0761, 0.7957, 0.7105], ["O", 0.9253, 0.561, 0.3999], ["O", 0.4044, 0.7675, 0.7767], ["O", 0.808, 0.9403, 0.4118], ["Sc", 0.4914, 0.5957, 0.3603], ["O", 0.3319, 0.0074, 0.808], ["Si", 0.3435, 0.6268, 0.8114], ["O", 0.6632, 0.4741, 0.5523], ["O", 0.844, 0.0172, 0.7406], ["O", 0.6307, 0.6185, 0.4685], ["Sc", 0.9219, 0.466, 0.7003], ["Si", 0.2124, 0.6249, 0.6434], ["Si", 0.8587, 0.7305, 0.6444], ["O", 0.7466, 0.7362, 0.6095], ["O", 0.6393, 0.9665, 0.4859], ["O", 0.7547, 0.0332, 0.5821], ["Si", 0.5732, 0.5793, 0.7802], ["O", 0.1089, 0.3637, 0.2542], ["Si", 0.473, 0.2752, 0.3667], ["Sc", 0.4608, 0.8695, 0.7092], ["Si", 0.4243, 0.3365, 0.7035], ["Sc", 0.9807, 0.1036, 0.5643], ["O", 0.4703, 0.9913, 0.9075], ["Si", 0.0627, 0.3425, 0.7859], ["O", 0.1925, 0.9581, 0.4753], ["O", 0.5474, 0.4456, 0.3688], ["O", 0.8666, 0.8138, 0.6988], ["Si", 0.6917, 0.919, 0.5356], ["O", 0.1885, 0.6631, 0.4069], ["O", 0.0151, 0.4379, 0.5309], ["Sc", 0.44, 0.6255, 0.4737], ["O", 0.4542, 0.5716, 0.8191], ["Si", 0.1418, 0.5999, 0.5321], ["O", 0.6274, 0.8261, 0.6846], ["O", 0.1177, 0.1086, 0.4177], ["O", 0.3388, 0.7064, 0.8646], ["O", 0.4821, 0.4877, 0.7318], ["O", 0.1596, 0.6562, 0.5906], ["O", 0.1315, 0.2439, 0.7794], ["O", 0.5196, 0.6203, 0.2828], ["Sc", 0.7544, 0.5916, 0.4106], ["Si", 0.8027, 0.8808, 0.3515], ["Sc", 0.6857, 0.3985, 0.6164], ["Sc", 0.1523, 0.0524, 0.3499], ["O", 0.83, 0.5739, 0.6572], ["Si", 0.3492, 0.059, 0.4561], ["O", 0.8647, 0.4895, 0.846], ["O", 0.2, 0.3016, 0.5781], ["O", 0.6031, 0.242, 0.3643], ["O", 0.4254, 0.4197, 0.5104], ["Sc", 0.9864, 0.9678, 0.4676], ["O", 0.8357, 0.9284, 0.5188], ["O", 0.2638, 0.2907, 0.6798], ["O", 0.0171, 0.1729, 0.6445], ["O", 0.3255, 0.9667, 0.5811], ["O", 0.986, 0.33, 0.7302], ["Si", 0.1679, 0.3165, 0.6381], ["Sc", 0.346, 0.8481, 0.3688], ["Si", 0.2978, 0.0414, 0.7531], ["O", 0.9545, 0.9379, 0.3287], ["O", 0.0254, 0.3925, 0.4303], ["O", 0.0747, 0.0041, 0.5472], ["Sc", 0.088, 0.7683, 0.4329], ["Sc", 0.6699, 0.1143, 0.3287], ["Si", 0.8103, 0.5046, 0.7911], ["O", 0.6251, 0.0666, 0.7053], ["O", 0.3562, 0.6789, 0.3284], ["O", 0.3041, 0.9266, 0.714], ["O", 0.9257, 0.2787, 0.8213], ["O", 0.3427, 0.4886, 0.4166], ["Sc", 0.519, 0.811, 0.2778], ["O", 0.3904, 0.2347, 0.5797], ["O", 0.4777, 0.9545, 0.312], ["Si", 0.0253, 0.3231, 0.308], ["O", 0.6548, 0.4067, 0.4569], ["O", 0.7021, 0.9229, 0.3194], ["O", 0.6732, 0.5222, 0.8005], ["O", 0.7673, 0.3649, 0.7559], ["O", 0.4358, 0.4947, 0.6073], ["O", 0.3988, 0.2024, 0.4233], ["O", 0.1301, 0.9911, 0.742], ["Sc", 0.7762, 0.1798, 0.764], ["O", 0.0622, 0.4757, 0.3349], ["O", 0.2805, 0.6079, 0.5109], ["O", 0.169, 0.4609, 0.6457], ["O", 0.1021, 0.2642, 0.3451], ["O", 0.5582, 0.7688, 0.5497], ["O", 0.0134, 0.2127, 0.4934], ["Si", 0.6, 0.4764, 0.4986], ["Sc", 0.5502, 0.6974, 0.6191], ["O", 0.6422, 0.0505, 0.8187], ["O", 0.676, 0.7455, 0.7697], ["Si", 0.4398, 0.1224, 0.566], ["O", 0.9165, 0.7767, 0.441], ["O", 0.8589, 0.2321, 0.3017], ["Sc", 0.7108, 0.1338, 0.6367], ["O", 0.1212, 0.6427, 0.6876], ["O", 0.3883, 0.2076, 0.7417], ["Sc", 0.1604, 0.3045, 0.4162], ["O", 0.3788, 0.7269, 0.6509], ["O", 0.5258, 0.782, 0.4137], ["O", 0.8238, 0.3343, 0.6437], ["O", 0.7896, 0.2568, 0.4853], ["O", 0.0284, 0.8181, 0.6329], ["O", 0.9359, 0.6276, 0.7557], ["O", 0.463, 0.1335, 0.5042], ["O", 0.5883, 0.1767, 0.594], ["Si", 0.9528, 0.3205, 0.4867], ["Si", 0.6607, 0.9367, 0.4276], ["Si", 0.0462, 0.5213, 0.391], ["O", 0.4239, 0.9822, 0.4293], ["Sc", 0.4351, 0.9288, 0.8398], ["O", 0.1874, 0.504, 0.798], ["Sc", 0.1308, 0.8631, 0.5617], ["H", 0.5908, 0.6018, 0.2705], ["H", 0.2639, 0.6015, 0.3198], ["H", 0.4779, 0.9102, 0.1951], ["H", 0.0552, 0.3613, 0.2253], ["H", 0.8962, 0.4204, 0.8461], ["H", 0.4686, 0.0709, 0.9216], ["H", 0.6969, 0.0823, 0.8494], ["H", 0.3156, 0.6622, 0.8973]]}, "structure_after_r2scan": {"lattice_angstrom": [[11.0, 0.0, 0.0], [-5.5, 9.526, 0.0], [0.0, 0.0, 26.521]], "sites_fractional": [["Mo", 0.1597, 0.6864, 0.0561], ["S", 0.8275, 0.354, 0.9963], ["S", 0.8273, 0.3533, 0.1142], ["Mo", 0.3267, 0.0199, 0.0556], ["S", 0.994, 0.6868, 0.9968], ["S", 0.993, 0.6867, 0.1147], ["Mo", 0.1609, 0.1872, 0.0555], ["S", 0.8277, 0.8538, 0.9966], ["S", 0.8269, 0.8535, 0.1143], ["Mo", 0.3275, 0.5204, 0.0554], ["S", 0.9943, 0.187, 0.9965], ["S", 0.9941, 0.1873, 0.1144], ["Mo", 0.4942, 0.8538, 0.0554], ["S", 0.1608, 0.5211, 0.9966], ["S", 0.1605, 0.5194, 0.1145], ["Mo", 0.4939, 0.3546, 0.0558], ["S", 0.1605, 0.0202, 0.9966], ["S", 0.1605, 0.0203, 0.1144], ["Mo", 0.6606, 0.687, 0.0552], ["S", 0.3274, 0.3538, 0.9966], ["S", 0.3272, 0.3541, 0.1146], ["Mo", 0.8276, 0.0206, 0.0555], ["S", 0.4938, 0.6873, 0.9963], ["S", 0.4941, 0.6869, 0.114], ["Mo", 0.6613, 0.1871, 0.0551], ["S", 0.3251, 0.8514, 0.9973], ["S", 0.3273, 0.8538, 0.1144], ["Mo", 0.827, 0.5202, 0.0555], ["S", 0.4936, 0.1883, 0.9974], ["S", 0.4943, 0.187, 0.1143], ["Mo", 0.9939, 0.8536, 0.0556], ["S", 0.6606, 0.5203, 0.9966], ["S", 0.6607, 0.521, 0.1144], ["Mo", 0.9939, 0.3535, 0.0553], ["S", 0.6614, 0.0201, 0.9964], ["S", 0.6614, 0.0212, 0.1139], ["Sc", 0.6297, 0.2001, 0.4431], ["O", 0.54, 0.3474, 0.6657], ["O", 0.1941, 0.8917, 0.3721], ["Si", 0.3722, 0.3616, 0.5685], ["O", 0.5155, 0.8576, 0.209], ["O", 0.7156, 0.7053, 0.3612], ["O", 0.3485, 0.1954, 0.3284], ["O", 0.0923, 0.6959, 0.5083], ["Si", 0.7534, 0.8514, 0.7232], ["Sc", 0.0559, 0.1209, 0.724], ["O", 0.6865, 0.0746, 0.4005], ["Sc", 0.0761, 0.7919, 0.7106], ["O", 0.9271, 0.554, 0.4004], ["O", 0.4054, 0.7657, 0.7772], ["O", 0.8098, 0.9355, 0.4118], ["Sc", 0.4945, 0.5903, 0.3591], ["O", 0.331, 0.0025, 0.8077], ["Si", 0.3439, 0.6256, 0.8121], ["O", 0.6628, 0.4685, 0.5528], ["O", 0.8459, 0.0143, 0.7412], ["O", 0.6307, 0.613, 0.469], ["Sc", 0.9229, 0.4614, 0.701], ["Si", 0.2132, 0.6197, 0.6442], ["Si", 0.859, 0.7251, 0.6446], ["O", 0.7456, 0.729, 0.6098], ["O", 0.6432, 0.9624, 0.4859], ["O", 0.7571, 0.0304, 0.5819], ["Si", 0.5727, 0.5771, 0.7802], ["O", 0.1149, 0.3606, 0.2556], ["Si", 0.4754, 0.2699, 0.3671], ["Sc", 0.4622, 0.8674, 0.7097], ["Si", 0.4251, 0.3336, 0.704], ["Sc", 0.9824, 0.0978, 0.5648], ["O", 0.4727, 0.0023, 0.907], ["Si", 0.0642, 0.3397, 0.7871], ["O", 0.1947, 0.9515, 0.4761], ["O", 0.5492, 0.4402, 0.3691], ["O", 0.8664, 0.8091, 0.6987], ["Si", 0.6937, 0.9145, 0.5359], ["O", 0.1914, 0.6589, 0.4075], ["O", 0.0175, 0.4303, 0.5316], ["Sc", 0.4418, 0.6221, 0.4727], ["O", 0.4542, 0.5694, 0.8194], ["Si", 0.1433, 0.5932, 0.5324], ["O", 0.6316, 0.8283, 0.6835], ["O", 0.1221, 0.103, 0.4182], ["O", 0.3395, 0.7048, 0.8654], ["O", 0.4811, 0.4853, 0.7318], ["O", 0.1624, 0.6497, 0.5909], ["O", 0.134, 0.242, 0.7809], ["O", 0.5232, 0.6177, 0.2819], ["Sc", 0.7564, 0.5868, 0.411], ["Si", 0.8038, 0.8756, 0.3515], ["Sc", 0.6866, 0.3931, 0.617], ["Sc", 0.1545, 0.0465, 0.35], ["O", 0.8311, 0.5689, 0.6579], ["Si", 0.3515, 0.0538, 0.4571], ["O", 0.8612, 0.485, 0.8468], ["O", 0.2005, 0.2972, 0.5783], ["O", 0.6054, 0.2369, 0.3645], ["O", 0.425, 0.4106, 0.5104], ["Sc", 0.9868, 0.963, 0.4674], ["O", 0.8371, 0.9211, 0.5198], ["O", 0.2645, 0.2868, 0.6803], ["O", 0.018, 0.1681, 0.645], ["O", 0.3256, 0.9607, 0.5818], ["O", 0.9871, 0.3238, 0.7311], ["Si", 0.1688, 0.312, 0.6383], ["Sc", 0.3501, 0.8433, 0.3697], ["Si", 0.2982, 0.0384, 0.7529], ["O", 0.9558, 0.9319, 0.3292], ["O", 0.0305, 0.3885, 0.431], ["O", 0.0776, 0.0004, 0.5473], ["Sc", 0.0902, 0.7635, 0.4333], ["Sc", 0.6725, 0.1091, 0.3284], ["Si", 0.8105, 0.502, 0.7914], ["O", 0.6267, 0.0647, 0.7067], ["O", 0.3589, 0.6748, 0.3284], ["O", 0.3054, 0.9241, 0.7137], ["O", 0.9269, 0.2764, 0.8224], ["O", 0.346, 0.4854, 0.416], ["Sc", 0.5197, 0.807, 0.2771], ["O", 0.3893, 0.2283, 0.5811], ["O", 0.4801, 0.9494, 0.3129], ["Si", 0.0294, 0.3181, 0.3089], ["O", 0.657, 0.4024, 0.4574], ["O", 0.703, 0.9177, 0.3197], ["O", 0.6738, 0.521, 0.8002], ["O", 0.7685, 0.3621, 0.7565], ["O", 0.4353, 0.49, 0.6072], ["O", 0.403, 0.1975, 0.424], ["O", 0.1314, 0.9888, 0.7413], ["Sc", 0.7765, 0.1758, 0.765], ["O", 0.0659, 0.4705, 0.3357], ["O", 0.2814, 0.6018, 0.5105], ["O", 0.1684, 0.4553, 0.647], ["O", 0.1048, 0.2587, 0.3462], ["O", 0.5592, 0.7658, 0.5505], ["O", 0.0149, 0.2056, 0.4933], ["Si", 0.6002, 0.4705, 0.4989], ["Sc", 0.5504, 0.6929, 0.6195], ["O", 0.6421, 0.0488, 0.8199], ["O", 0.6736, 0.743, 0.7688], ["Si", 0.4401, 0.117, 0.5672], ["O", 0.9179, 0.7713, 0.441], ["O", 0.8632, 0.2274, 0.3022], ["Sc", 0.7131, 0.1282, 0.6377], ["O", 0.1216, 0.6391, 0.6879], ["O", 0.3897, 0.2052, 0.7423], ["Sc", 0.1646, 0.2991, 0.4173], ["O", 0.3794, 0.7212, 0.6526], ["O", 0.5272, 0.779, 0.4133], ["O", 0.8242, 0.3284, 0.6451], ["O", 0.7923, 0.2513, 0.4847], ["O", 0.0285, 0.8125, 0.6329], ["O", 0.9374, 0.624, 0.7565], ["O", 0.4638, 0.1292, 0.5055], ["O", 0.5886, 0.1716, 0.5955], ["Si", 0.9554, 0.3144, 0.4868], ["Si", 0.6629, 0.933, 0.4274], ["Si", 0.0498, 0.5165, 0.3917], ["O", 0.4274, 0.9776, 0.4305], ["Sc", 0.4346, 0.9275, 0.8414], ["O", 0.1876, 0.5029, 0.7983], ["Sc", 0.1312, 0.8575, 0.5612], ["H", 0.5926, 0.5993, 0.2674], ["H", 0.2661, 0.5981, 0.3199], ["H", 0.4791, 0.9141, 0.1956], ["H", 0.0615, 0.3475, 0.2254], ["H", 0.8948, 0.4177, 0.8475], ["H", 0.4721, 0.0834, 0.9203], ["H", 0.6943, 0.0838, 0.8511], ["H", 0.3129, 0.6606, 0.898]]}, "definitions": "The barrier for holes is the channel's valence edge less the insulator's, and that for electrons is the insulator's conduction edge less the channel's. By our own rule, the glass's valence edge passes over one filled level for every 20 anions, which in oxides usually puts it 0.2 to 0.7 eV under the highest, and with nitrogen can put it further. Its conduction edge passes over up to as many empty levels that are spread over fewer than ten atoms.", "run_times": ["r²SCAN and HSE06 on the channel in our DFT code, 2 runs (3 to 12 atoms): 8 to 30 s each on 16 vCPUs (AMD EPYC, Intel Xeon).", "melt, quench and vibrations of the glass with PET-MAD, 6 runs (110 atoms): 1,724 to 2,504 s each on 4 vCPUs (AMD EPYC).", "r²SCAN relaxation of the glass in our DFT code, 6 runs (110 atoms): 144 to 370 s each on 16 vCPUs (AMD EPYC, Intel Xeon).", "levels of the glass in our DFT code, once with HSE06 and twice with dielectric-dependent PBE0, 6 runs (110 atoms): 204 to 1,012 s each on 16 vCPUs (AMD EPYC).", "melt and quench of the film with PET-MAD, 16 runs (133 atoms): 1,835 to 2,863 s each on 4 vCPUs (AMD EPYC).", "relaxation of the sheet on the film with PET-MAD and D3, 16 runs (169 atoms): 465 to 629 s each on 4 vCPUs (AMD EPYC).", "r²SCAN+rVV10 relaxation of the stack in our DFT code, 16 runs (169 atoms): 57 to 307 s each on 16 vCPUs (AMD EPYC, Intel Xeon)."]}